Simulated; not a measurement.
{"material": "amorphous Al₅₆Lu₃₃Ti₁₁ oxide", "nominal_atomic_percent": {"Al": 21.92, "Lu": 12.92, "O": 60.86, "Ti": 4.31}, "how_its_cells_were_made": "The learned potential PET-MAD-S 1.6 cooled 6 melts of about 100 atoms (starting temperature 3300 to 4200 K) at 72 to 93 K/ps, with its pressure corrected to DFT's, to 45% of their starting temperature, and then to 300 K in a few ps. VASP, in r²SCAN+rVV10 without spin, then relaxed each glass's atoms and volume at 0 K. Springs kept the hot anions from pairing. So fast a quench leaves more disorder than a real glass has, and the composition may really crystallise or unmix.", "cell": "Number 2 of 6. One cell's values scatter about the glass's.", "atoms_in_the_cell": {"Al": 23, "Lu": 13, "O": 62, "Ti": 4}, "structure": {"method": "A learned potential's quench, last relaxed in r²SCAN+rVV10 by our DFT code.", "cubic_cell_side_angstrom": 10.794, "positions_angstrom": {"Al": [[4.2, 8.51, 10.1], [3.68, 6.13, 3.86], [6.53, 0.26, 4.44], [0.0, 1.13, 9.47], [7.77, 9.57, 6.93], [4.51, 1.4, 6.78], [9.92, 5.11, 4.03], [7.01, 2.92, 6.37], [4.22, 9.66, 1.47], [9.94, 3.42, 6.81], [5.85, 3.64, 10.61], [9.15, 0.9, 4.87], [1.1, 7.26, 4.84], [10.21, 8.29, 1.4], [6.03, 5.9, 5.16], [5.54, 5.91, 8.53], [2.06, 7.39, 1.85], [5.1, 5.53, 1.55], [1.56, 2.28, 7.69], [8.15, 3.95, 9.24], [2.73, 10.32, 8.21], [8.39, 0.33, 1.91], [2.15, 4.16, 2.58]], "Lu": [[2.65, 1.93, 10.73], [1.11, 2.42, 4.75], [4.33, 9.12, 5.07], [2.66, 4.96, 10.01], [10.26, 3.33, 1.27], [7.13, 3.13, 3.18], [3.98, 1.08, 3.25], [2.82, 7.35, 7.78], [10.35, 6.28, 9.96], [6.04, 0.82, 9.57], [2.87, 4.57, 6.4], [0.91, 0.11, 2.13], [9.01, 8.55, 4.57]], "O": [[6.42, 4.11, 5.15], [6.06, 1.3, 2.98], [1.02, 8.85, 2.03], [4.86, 9.68, 3.09], [4.7, 2.26, 10.53], [0.53, 6.69, 1.08], [7.48, 6.83, 4.54], [2.64, 9.39, 6.63], [5.39, 5.83, 3.36], [7.54, 0.02, 0.38], [9.46, 4.99, 5.76], [4.28, 0.28, 8.11], [4.83, 0.59, 5.23], [6.44, 6.72, 1.27], [6.51, 6.03, 6.97], [3.14, 5.7, 2.06], [1.77, 6.43, 6.18], [4.59, 5.09, 10.7], [0.39, 4.09, 3.26], [3.91, 5.39, 8.02], [0.29, 8.75, 5.31], [8.59, 7.97, 6.71], [8.28, 3.45, 7.48], [9.83, 2.48, 5.31], [2.73, 8.95, 9.25], [0.37, 1.53, 0.38], [2.91, 4.55, 4.26], [8.99, 5.76, 8.38], [0.02, 0.5, 4.08], [4.45, 6.83, 5.41], [1.45, 6.39, 9.07], [9.05, 10.41, 6.06], [2.5, 10.51, 4.16], [6.63, 4.85, 9.4], [1.72, 0.77, 8.96], [9.76, 10.11, 1.4], [10.47, 6.73, 4.04], [4.92, 7.51, 8.91], [9.36, 8.07, 10.57], [10.56, 2.4, 8.3], [8.79, 7.84, 2.44], [5.9, 2.17, 7.45], [3.04, 0.21, 1.42], [9.88, 10.5, 9.28], [7.36, 9.89, 8.61], [1.12, 0.92, 6.48], [0.94, 3.68, 6.55], [2.32, 2.35, 2.91], [2.48, 7.47, 3.7], [2.36, 3.23, 8.97], [8.84, 2.02, 2.26], [8.59, 4.9, 2.83], [8.14, 10.53, 3.61], [5.05, 9.89, 10.73], [3.11, 2.4, 6.44], [7.46, 1.66, 5.16], [9.47, 4.34, 10.44], [7.28, 2.59, 10.06], [6.02, 3.96, 1.6], [1.73, 3.81, 0.85], [3.51, 8.08, 0.95], [6.52, 9.56, 5.6]], "Ti": [[8.56, 9.71, 10.09], [7.55, 6.53, 2.63], [1.23, 10.29, 5.42], [8.38, 6.18, 6.8]]}}, "density": {"method": "The volume that VASP's r²SCAN+rVV10 gave after the learned potential's quench.", "known_error": "It was 4% from the measured density (root mean square) in 45 oxide glasses and dense films.", "g_per_cm3": 5.39}, "thermal_conductivity": {"method": "Calculated by the harmonic theory of Allen and Feldman, in r²SCAN+rVV10 without spin, by our plane-wave PAW DFT code. That relaxed the cell's atoms again at its volume, to 0.003 eV/Å, and found its force constants by perturbation theory, at 500 eV and Γ. They were interpolated to 4×4×4 wavevectors, with the long-ranged forces of the Born charges. A mode's diffusivity sums its couplings to the others by the heat flux, and we gave that sum's delta function a Gaussian's standard deviation of 1.3 meV, which is four spacings of the lower half of the modes. The modes have Bose–Einstein statistics, and the structure is frozen at every temperature. Anharmonicity, the long free paths of sound waves, any electrons' heat and a film's interfaces are left out.", "known_error": "It usually reads low, and it failed its check on films. For about 55 bulk oxide glasses at room temperature, it gave a median 0.8 of the measured value, and 0.65 to 1.1 for eight in ten. About a quarter of those were measured as diffusivities, which we multiplied by our own heat capacities. For 19 oxide and nitride films the median was 0.8 too, but that range was 0.5 to 1.6, and it predicted the changes between one laboratory's films no better than assuming none. In–Zn and In–Ga–Zn oxides read 0.45 to 0.75, and no oxide of Hf or Zr could be checked. Other temperatures are nearly unchecked, and the cold values can be much lower still, as Si₃N₄'s was at 100 K.", "at_300_k_w_per_m_k": 0.839, "along_x_y_and_z_at_300_k_w_per_m_k": [0.888, 0.798, 0.832], "by_temperature_w_per_m_k": {"100 K": 0.36, "150 K": 0.53, "200 K": 0.663, "250 K": 0.764, "300 K": 0.839, "400 K": 0.936, "500 K": 0.993, "600 K": 1.03}}, "dielectric_response": {"method": "Perturbation theory in r²SCAN+rVV10 by our DFT code, on a shifted 2×2×2 mesh, with the ions' part from the harmonic modes at Γ. One soft mode can dominate that part in a cell.", "known_error": "These weren't themselves checked against measurements. In 356 oxide cells both constants were a median 2% above those of a method in VASP, whose static constant erred by about 25% against measured oxides. That one was 1.6 to 1.8 times too high for five of nine films with much La or Zr, and only 0.4 to 0.6 of the four highest measured constants, those of Nb₂O₅, SrTa₂O₆, LaLuO₃ and a bismuth borate.", "electronic_dielectric_constant": 3.31, "static_dielectric_constant": 10.8, "mean_born_charges_e": {"Al": 2.81, "Lu": 3.52, "O": -2.04, "Ti": 3.96}}, "run_times": ["r²SCAN+rVV10 relaxation, perturbation theory with a field and Allen–Feldman sums in our DFT code (102 atoms): 565 s on 16 vCPUs (AMD EPYC)."]}